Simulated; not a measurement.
{"formula": "MgRhCu2", "space_group": "I-4m2", "property": "relaxed structure and formation energy", "method": {"name": "r²SCAN", "program": "dft", "known_error": "On alloys and other crystals with few anions or none in our tests, it missed measured formation enthalpies by 0.05 eV per atom and volumes by 1.5% on average. Its competing phases and elements may have used any of our builds. Put on one zero, their energies agreed within 0.13 meV per atom in nine of ten, but about one magnetic run in fifty ended in another state."}, "notes": ["A learned potential took the relaxation's first steps, and DFT finished it. No distortion of lower symmetry was looked for, except any that an order of spins or orbitals brings, so the crystal may be unstable against one.", "The hull is built from a list of measured and predicted phases of these elements, in the same method. Most of those were relaxed by a learned potential and then loosely by DFT, which in a few left the potential's cell as it was.", "In our tests the cohesive energies of 22 transition metals missed by 0.4 eV per atom on average, and a compound carries its elements' errors in proportion.", "The states at the Fermi level are averaged over about 0.1 eV.", "A label such as Cu1 counts that element's sites, in the structure's order.", "The formation energy is relative to hcp Mg, fcc Rh and fcc Cu.", "Our list of phases has no other structure of this formula, so none was compared."], "values": {"formation_energy_eV_per_atom": -0.149, "energy_above_hull_meV_per_atom": 84, "cohesive_energy_eV_per_atom": 3.88, "band_gap_eV": 0.0, "states_at_fermi_level_per_eV_per_atom": 0.41, "unenhanced_sommerfeld_coefficient_mJ_per_K2_per_mol_of_atoms": 0.98, "density_g_per_cm3": 7.94, "volume_Å3_per_atom": 13.29, "magnetic_order": "none", "dimensions_of_bonding": 3, "is_polar": false, "nearest_neighbours_Å": {"Mg–Cu": 2.63, "Mg–Rh": 2.63, "Rh–Cu": 2.63}, "neighbours": {"Mg": "4 Rh at 2.63 Å and 8 Cu (4 at 2.63 and 4 at 2.72 Å) [cuboctahedron]", "Rh": "4 Mg at 2.63 Å and 8 Cu (4 at 2.63 and 4 at 2.72 Å) [cuboctahedron]", "Cu1": "4 Rh at 2.63 Å, 4 Cu at 2.63 Å and 4 Mg at 2.72 Å [cuboctahedron]", "Cu2": "4 Mg at 2.63 Å, 4 Cu at 2.63 Å and 4 Rh at 2.72 Å [cuboctahedron]"}, "shortest_distances_of_other_pairs_Å": {"Mg–Mg": 3.84, "Rh–Rh": 3.84}, "lowest_mixture_of_other_formulas": [{"formula": "MgRh", "space_group": "Pm-3m", "share_of_atoms": 0.5, "formation_energy_eV_per_atom": -0.467, "structure_is_from": "the Materials Project"}, {"formula": "Cu", "share_of_atoms": 0.5}], "energy_above_that_mixture_meV_per_atom": 84}, "structure": {"cell": {"a": 3.843, "c": 7.198}, "sites": [["Mg", "2a", 0, 0, 0], ["Rh", "2c", 0, 0.5, 0.25], ["Cu", "2b", 0, 0, 0.5], ["Cu", "2d", 0, 0.5, 0.75]], "relaxed_in": "r²SCAN", "before_relaxation": {"source": "a calculated one from the Alexandria database", "space_group": "I-4m2", "cell": {"a": 3.903, "c": 7.232}, "sites": [["Mg", "2a", 0, 0, 0], ["Rh", "2c", 0, 0.5, 0.25], ["Cu", "2b", 0, 0, 0.5], ["Cu", "2d", 0, 0.5, 0.75]]}}, "notes_on_the_results": {"notes": ["No lower state came from starting with parallel or opposed spins."]}, "run_times": {"relaxation_and_ground_state": ["The learned potential PET-MAD, first guess at the structure, which DFT may not use (4 atoms): 13 s on 4 vCPUs (AMD EPYC).", "r²SCAN single point, 8 runs: from 6 s (4 atoms, 600 k-points, light settings) to 35 s (8 atoms, 300 k-points, spin-polarised, light settings) on 4 vCPUs (Intel Xeon), summing to 2.3 min.", "r²SCAN relaxation (4 atoms, 800 k-points, 6 steps): 11 s on 4 vCPUs (Intel Xeon).", "r²SCAN relaxation (4 atoms, 3,888 k-points, 6 steps): 14 s on 16 vCPUs (Intel Xeon).", "r²SCAN single point with band energies (4 atoms, 800 k-points, bands at 336 k-points): 34 s on 4 vCPUs (Intel Xeon).", "Together these used 17 vCPU-minutes."]}}